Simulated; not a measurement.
{"formula": "Al5Sb3Se3", "space_group": "Pmm2", "property": "electronic permittivity and Born charges", "method": {"name": "HSE06 perturbation theory, with the ions held, on the structure from r²SCAN+rVV10", "program": "dft", "known_error": "In our tests of HSE06 on 19 crystals without moments, the electronic permittivity was typically 2% from the measured one, and at worst 35% too low."}, "notes": ["The indices and the reflectance, at normal incidence, hold well below the gap and above the vibrations, and the polarisability is by Clausius and Mossotti's relation. A single permittivity is a mean over directions, and the single index and the reflectance follow from the mean electronic permittivity. The principal indices are listed lowest first, and the birefringence is their spread.", "Tensors have x along a and y in the plane of a and b, and a Born tensor is that of the atom at its site's listed position, with a row for each direction of the field. An element's sites are numbered in the structure's order.", "The structure's stability wasn't tested in HSE06.", "The values leave out spin–orbit coupling.", "The remaining notes are on the crystal's structure and ground state.", "Without spin–orbit coupling, a narrow gap in r²SCAN+rVV10 of a compound of Sb, Te, Hg or Tl can be too wide as well as too narrow."], "caution": "Some of these results are doubtful; see the notes after them.", "structure": {"cell": {"a": 4.148, "b": 12.417, "c": 5.975}, "sites": [["Al", "1a", 0, 0, 0], ["Al", "2g", 0, 0.3501, 0.0463], ["Al", "2h", 0.5, 0.1816, 0.5038], ["Sb", "1c", 0.5, 0, 0.2687], ["Sb", "2g", 0, 0.1823, 0.7712], ["Se", "1b", 0, 0.5, 0.8143], ["Se", "2h", 0.5, 0.3457, 0.284]], "relaxed_in": "r²SCAN+rVV10", "starting_structure": "a calculated one from the Alexandria database"}, "values": {"electronic_permittivity": 7.28, "refractive_index": 2.7, "principal_refractive_indices": [2.651, 2.708, 2.737], "birefringence": 0.085, "reflectance_below_the_gap": 0.211, "electronic_polarisability_Å3_per_formula_unit": 49.7, "electronic_permittivity_tensor": [[7.49, 0, 0], [0, 7.03, 0], [0, 0, 7.34]], "born_charges_e": [{"site": "Al1", "mean": 1.61, "tensor": [[1.73, 0, 0], [0, 1.36, 0], [0, 0, 1.73]]}, {"site": "Al2", "mean": 2.65, "tensor": [[2.82, 0, 0], [0, 3.13, -0.71], [0, 0.79, 1.99]]}, {"site": "Al3", "mean": 1.95, "tensor": [[1.87, 0, 0], [0, 1.75, -0.04], [0, -0.02, 2.22]]}, {"site": "Sb1", "mean": -1.54, "tensor": [[-1.67, 0, 0], [0, -1.34, 0], [0, 0, -1.63]]}, {"site": "Sb2", "mean": -1.56, "tensor": [[-1.54, 0, 0], [0, -1.41, -0.07], [0, -0.24, -1.73]]}, {"site": "Se1", "mean": -1.99, "tensor": [[-0.99, 0, 0], [0, -3.67, 0], [0, 0, -1.3]]}, {"site": "Se2", "mean": -2.07, "tensor": [[-2.68, 0, 0], [0, -1.65, 0.7], [0, 0.38, -1.88]]}]}, "ground_state": {"method": "r²SCAN+rVV10", "program": "dft", "energy_above_hull_meV_per_atom": 48, "magnetic_order": "none"}, "notes_on_the_results": {"notes": ["Those differ slightly, which adds to the error of any difference between the runs, and can by itself fail a check.", "The field's first k-mesh was too coarse, so HSE06's response is from a finer one.", "Where the gap without exact exchange is narrow or closed, as it is here, HSE06's electronic permittivity can be far off."]}, "run_times": {"this_property": ["HSE06 single point (11 atoms, 24 k-points): 31 s on 16 vCPUs (Intel Xeon).", "HSE06 DFPT permittivity and Born charges with their ground state (11 atoms, 24 k-points): 10 min on 32 vCPUs (Intel Xeon).", "r²SCAN DFPT permittivity and Born charges with their ground state (11 atoms, 24 k-points): 1.9 min on 16 vCPUs (Intel Xeon).", "r²SCAN DFPT permittivity and Born charges with their ground state (11 atoms, 72 k-points, 200-point k-mesh for the density and further k-points of its own for the field's response): 38 s on 16 vCPUs (AMD EPYC).", "HSE06 DFPT permittivity and Born charges with their ground state (11 atoms, 120 k-points, further k-points of its own for the field's response): 8.3 min on 32 vCPUs (Intel Xeon).", "Together these used 11 vCPU-hours."]}}